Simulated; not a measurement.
{"formula": "C11H8Cl2N2OS", "space_group": "P-1", "property": "orbital make-up of the electronic states", "method": {"name": "r²SCAN+rVV10, with Löwdin's projections of the states", "program": "our DFT code", "known_error": "In our tests on 61 crystals, our DFT code and VASP agreed within 0.05 eV on a centre and 1 point on a share nine times in ten, but another choice of orbitals often changes a share by 10 to 60% of itself, and typically moves a centre by 0.1 eV, or by 0.3 for an early metal's d and 0.7 for a metal's p."}, "notes": ["Our DFT code projects the states on free atoms' orbitals, made orthogonal by Löwdin's method, and our own script averages over energy, so counts and shares are approximate.", "A shell's centre is the mean energy of the middle 80% of its filled states, over all its element's atoms, and its marks are the means around their 10% and 90% points. Its count includes its share of the bonds, so a formally empty shell has one too.", "Energies are from the valence-band top, and states are counted down to −12 eV. A shell may have gaps between its marks, so its centre is a mean and needn't be a level. Weight in a distant band can pull a mark far out, and the centre too.", "The shares of the highest filled and the lowest empty state are means over any states that are degenerate with them. Those within 0.3 eV can differ, since a flatter band nearby can outweigh that state.", "The rest of the states lies in shells that aren't named, such as most elements' outer s, or in no orbital, as between the atoms.", "The remaining notes are on the crystal's structure and ground state.", "In a crystal of molecules, the gap in r²SCAN+rVV10 was typically 35 to 45% narrower than by G₀W₀ in our tests."], "caution": "Some of these results are doubtful; see the notes after them.", "values": {"filled_shells": {"C 2p": {"electrons_per_atom": 2.6, "centre_eV": -5.07, "lower_mark_eV": -9.2, "upper_mark_eV": -0.9}, "H 1s": {"electrons_per_atom": 0.6, "centre_eV": -6.14, "lower_mark_eV": -9.9, "upper_mark_eV": -3.5}, "O 2p": {"electrons_per_atom": 4.6, "centre_eV": -3.41, "lower_mark_eV": -6.9, "upper_mark_eV": -0.9}, "N 2p": {"electrons_per_atom": 3.6, "centre_eV": -5.01, "lower_mark_eV": -10.1, "upper_mark_eV": -1.1}, "S 3p": {"electrons_per_atom": 3.7, "centre_eV": -3.44, "lower_mark_eV": -7.7, "upper_mark_eV": -1.3}, "Cl 3p": {"electrons_per_atom": 5.1, "centre_eV": -3.31, "lower_mark_eV": -6.6, "upper_mark_eV": -1.5}}, "shares_within_0.3_eV_of_the_valence_band_top_percent": {"C 2p": 58, "N 2p": 24, "S 3p": 9, "O 2p": 7, "Cl 3p": 1, "the rest": 1}, "shares_within_0.3_eV_of_the_conduction_band_bottom_percent": {"C 2p": 68, "S 3p": 9, "O 2p": 7, "N 2p": 6, "H 1s": 2, "Cl 3p": 1, "the rest": 7}, "shares_of_the_highest_filled_state_percent": {"C 2p": 63, "N 2p": 19, "S 3p": 9, "O 2p": 5, "Cl 3p": 1, "the rest": 2}, "shares_of_the_lowest_empty_state_percent": {"C 2p": 58, "S 3p": 15, "O 2p": 10, "N 2p": 8, "H 1s": 2, "the rest": 6}}, "structure": {"cell": {"a": 5.311, "b": 10.26, "c": 10.568, "alpha": 86.21, "beta": 85.92, "gamma": 87.33}, "sites": [["C", "2i", 0.0123, 0.1907, 0.1057], ["C", "2i", 0.0683, 0.0494, 0.761], ["C", "2i", 0.1028, 0.1808, 0.6941], ["C", "2i", 0.1201, 0.0314, 0.2689], ["C", "2i", 0.1219, 0.7243, 0.2828], ["C", "2i", 0.1668, 0.15, 0.2026], ["C", "2i", 0.1861, 0.8828, 0.9236], ["C", "2i", 0.2219, 0.0026, 0.8572], ["C", "2i", 0.2895, 0.5124, 0.3559], ["C", "2i", 0.3454, 0.6344, 0.675], ["C", "2i", 0.4885, 0.3305, 0.4236], ["H", "2i", 0.0397, 0.3991, 0.572], ["H", "2i", 0.1337, 0.1728, 0.5912], ["H", "2i", 0.1692, 0.6833, 0.7048], ["H", "2i", 0.2704, 0.2244, 0.7254], ["H", "2i", 0.3177, 0.2093, 0.2267], ["H", "2i", 0.3035, 0.8476, 0.9994], ["H", "2i", 0.3732, 0.0628, 0.88], ["H", "2i", 0.4892, 0.755, 0.512], ["O", "2i", 0.3011, 0.7449, 0.2059], ["N", "2i", 0.1057, 0.6105, 0.3568], ["N", "2i", 0.2802, 0.4128, 0.4409], ["S", "2i", 0.4493, 0.4908, 0.7518], ["Cl", "2i", 0.0694, 0.3394, 0.0232], ["Cl", "2i", 0.3026, 0.9853, 0.396]], "relaxed_in": "r²SCAN+rVV10", "starting_structure": "a measured one from the Crystallography Open Database"}, "ground_state": {"method": "r²SCAN+rVV10", "program": "our DFT code", "energy_above_hull_meV_per_atom": 299, "magnetic_order": "none"}, "notes_on_the_results": {"notes": ["What a shell has below the lowest energy that is counted, as in the 2s bands of N, O and F, is left out, so its count can be short. That limit may run through a band here, so the marks and centres of N 2p may depend on it."]}, "run_times": {"this_property": ["Our DFT code, r²SCAN+rVV10 single point with density of states (50 atoms, 45 k-points, 396-point k-mesh for the density of states): 2.2 min on 16 vCPUs (AMD EPYC)."]}}